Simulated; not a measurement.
{"formula": "MgZn2Mn3O8", "space_group": "P1", "property": "altermagnetism and spin splitting", "method": {"name": "r²SCAN+U (U = 1.7 eV on Mn)", "program": "dft", "known_error": "Its classing of a given order agreed with a second analysis for all 137 antiferromagnets in our tests, so it is as sure as the calculated order and structure."}, "notes": ["These values belong to the calculated collinear order, which may well not be the real one, and another order would have others.", "The remaining notes are on the crystal's structure and ground state.", "In our tests on oxides, the gap in r²SCAN with a U missed measured ones by 0.5 eV on average, and was about as often too wide as too narrow.", "r²SCAN+U can choose the wrong magnetic order, or give one to a crystal that really has none."], "caution": "The crystal's structure or ground state is in some doubt; see the notes after the results.", "structure": {"cell": {"a": 5.072, "b": 5.503, "c": 5.897, "alpha": 63.13, "beta": 86.19, "gamma": 82.53}, "sites": [["Mg", "1a", 0, 0, 0], ["Zn", "1a", 0.4717, 0.2199, 0.6491], ["Zn", "1a", 0.5259, 0.7994, 0.3534], ["Mn", "1a", -0.0033, 0.7381, 0.718], ["Mn", "1a", 0.0041, 0.2722, 0.2707], ["Mn", "1a", 0.503, 0.5066, 0.0112], ["O", "1a", 0.133, 0.1105, 0.6086], ["O", "1a", 0.1679, 0.6066, 0.1221], ["O", "1a", 0.3014, 0.1216, 0.1416], ["O", "1a", 0.3533, 0.5757, 0.682], ["O", "1a", 0.6642, 0.4407, 0.3306], ["O", "1a", 0.7008, 0.8926, 0.8517], ["O", "1a", 0.8544, 0.3875, 0.9319], ["O", "1a", 0.861, 0.9374, 0.3553]], "relaxed_in": "r²SCAN+U (U = 1.7 eV on Mn)", "starting_structure": "a calculated one from the Materials Project"}, "values": {"is_altermagnet": false, "largest_spin_moment_within_a_sphere_μB": 3.36}, "ground_state": {"method": "r²SCAN+U", "program": "dft", "energy_above_hull_meV_per_atom": 98, "magnetic_order": "antiferromagnetic"}, "notes_on_the_results": {"notes": ["In the calculated order, spins are opposed in all of the Mn2–Mn3 pairs at 2.89 Å and in none of the Mn1–Mn2 pairs at 2.93 Å. An element's sites are numbered as they come in the structure. The real crystal's pattern can be another.", "It isn't an altermagnet, since a translation takes one spin's atoms to the other's, which makes the two spins' bands the same at every k-point. None of the orders that were searched is one.", "The remaining notes are on the crystal's structure and ground state.", "Learned potentials relaxed some other structures of this formula and put them higher, and DFT didn't calculate them, so one may still be lower."]}}